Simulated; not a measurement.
{"formula": "La5AuSe8", "space_group": "I-4", "property": "relaxed structure and formation energy", "method": {"name": "r²SCAN+rVV10", "program": "dft"}, "notes": ["A learned potential took the relaxation's first steps, and DFT finished it. No distortion of lower symmetry was looked for, except any that an order of spins or orbitals brings, so the crystal may be unstable against one.", "The values with spin–orbit coupling rest on a further run, with no atom moved. All the others leave it out.", "The hull is built from a list of measured and predicted phases of these elements, in the same method. Most of those were relaxed by a learned potential and then loosely by DFT, which in a few left the potential's cell as it was.", "In our tests the cohesive energies of 22 transition metals missed by 0.4 eV per atom on average, and a compound carries its elements' errors in proportion.", "A label such as La1 counts that element's sites, in the structure's order.", "The formation energy is relative to double hcp La, fcc Au and trigonal Se.", "Our list of phases has no other structure of this formula, so none was compared."], "caution": "Some of these results are doubtful; see the notes after them.", "structure": {"cell": {"a": 8.951, "c": 9.176}, "sites": [["La", "2a", 0, 0, 0], ["La", "8g", 0.1308, 0.251, 0.6148], ["Au", "2c", 0, 0.5, 0.25], ["Se", "8g", 0.0632, 0.1876, 0.2927], ["Se", "8g", 0.0802, 0.3169, 0.9303]], "relaxed_in": "r²SCAN+rVV10", "before_relaxation": {"source": "a calculated one from the Alexandria database", "space_group": "I-4", "cell": {"a": 9, "c": 9.218}, "sites": [["La", "2a", 0, 0, 0], ["La", "8g", 0.1314, 0.2513, 0.6145], ["Au", "2c", 0, 0.5, 0.25], ["Se", "8g", 0.0631, 0.186, 0.2929], ["Se", "8g", 0.0807, 0.3164, 0.93]]}}, "values": {"formation_energy_eV_per_atom": -2.035, "energy_above_hull_meV_per_atom": 87, "cohesive_energy_eV_per_atom": 5.36, "band_gap_eV": 1.04, "gap_is_direct": false, "least_direct_gap_eV": 1.61, "density_g_per_cm3": 6.88, "volume_Å3_per_atom": 26.25, "magnetic_order": "none", "formation_energy_with_spin_orbit_eV_per_atom": -2.029, "band_gap_with_spin_orbit_eV": 0.99, "least_direct_gap_with_spin_orbit_eV": 1.55, "dimensions_of_bonding": 3, "is_polar": false, "nearest_neighbours_Å": {"Au–Se": 2.88, "La–Se": 2.98}, "neighbours": {"La1": "8 Se (4 at 2.99 and 4 at 3.22 Å) [distorted LaSe₈ triangular dodecahedron]", "La2": "8 Se at 2.98 to 3.42 Å", "Au": "8 Se (4 at 2.88 and 4 at 3.44 Å)", "Se1": "1 Au at 2.88 Å and 5 La at 2.98 to 3.42 Å", "Se2": "5 La at 2.99 to 3.22 Å and 1 Au at 3.44 Å"}, "lowest_mixture_of_other_formulas": [{"formula": "La2Se3", "space_group": "Pnma", "share_of_atoms": 0.67, "formation_energy_eV_per_atom": -2.356, "structure_is_by_analogy": true}, {"formula": "La10Se19", "space_group": "P4_2/n", "share_of_atoms": 0.259, "formation_energy_eV_per_atom": -2.102, "structure_is_from": "the Materials Project"}, {"formula": "Au", "share_of_atoms": 0.071}], "energy_above_that_mixture_meV_per_atom": 87}, "notes_on_the_results": {"notes": ["Through its 8 Se, La1 shares faces with 8 La, edges with 4 Au, and corners with 8 La. Through its 8 Se, La2 shares faces with 6 La and 2 Au, edges with 4 La, and corners with 6 La and 2 Au. Through its 8 Se, Au shares faces with 8 La, edges with 4 La, and corners with 8 La.", "The relaxed crystal is itself among the listed phases, one built by analogy.", "No moments survive from a start with parallel spins.", "The band gap is indirect, from the zone-boundary point k = (0.5, 0.5, 0) to a point near k = (0, 0, 0.44). The least direct gap lies at a point near k = (0.29, 0.31, 0.05). Here k is in the reciprocal axes of the conventional cell.", "At its size, the gap in r²SCAN+rVV10 is typically 20 to 40% too narrow, by our tests, and can be under half the real one."], "on_the_method": {"known_error": "On compounds with a large volume per atom in our tests, it missed measured formation enthalpies by 0.06 eV per atom and volumes by 1.7% on average. Its competing phases and elements may have used any of our builds. Put on one zero, their energies agreed within 0.13 meV per atom in nine of ten, but about one magnetic run in fifty ended in another state."}}, "run_times": {"relaxation_and_ground_state": ["The learned potential PET-MAD, first guess at the structure, which DFT may not use (14 atoms): 8 s on 4 vCPUs (AMD EPYC).", "r²SCAN+rVV10 single point, 3 runs (14 atoms): from 17 s (3×3×3 k-mesh, spin-polarised) to 20 s (108 k-points) on 4 vCPUs (AMD EPYC), summing to 54 s.", "r²SCAN+rVV10 relaxation (14 atoms, 3×3×3 k-mesh, 6 steps): 12 s on 16 vCPUs (AMD EPYC).", "r²SCAN+rVV10 single point with band energies, 2 runs (14 atoms, 3×3×3 k-mesh): 13 s (bands at 26 k-points) and 18 s (bands at 46 k-points) on 16 vCPUs (AMD EPYC).", "r²SCAN+rVV10 single point with band energies (14 atoms, 3×3×3 k-mesh, bands at 15 k-points): 28 s on 4 vCPUs (AMD EPYC).", "r²SCAN+rVV10+SOC single point with band energies (14 atoms, 3×3×3 k-mesh, bands at 10 k-points): 23 s on 16 vCPUs (AMD EPYC).", "Together these used 24 vCPU-minutes."]}}